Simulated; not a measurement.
{"formula": "Nb2V5Mo5", "space_group": "C2/m", "property": "relaxed structure and formation energy", "method": {"name": "r²SCAN", "program": "dft", "known_error": "On magnetic metals in our tests, it missed measured formation enthalpies by 0.08 eV per atom and volumes by 2% on average. Its competing phases and elements may have used any of our builds. Put on one zero, their energies agreed within 0.13 meV per atom in nine of ten, but about one magnetic run in fifty ended in another state."}, "notes": ["A learned potential took the relaxation's first steps, and DFT finished it. No distortion of lower symmetry was looked for, except any that an order of spins or orbitals brings, so the crystal may be unstable against one.", "The hull is built from a list of measured and predicted phases of these elements, in the same method. Most of those were relaxed by a learned potential and then loosely by DFT, which in a few left the potential's cell as it was.", "In our tests the cohesive energies of 22 transition metals missed by 0.4 eV per atom on average, and a compound carries its elements' errors in proportion.", "The states at the Fermi level are averaged over about 0.1 eV.", "A label such as V1 counts that element's sites, in the structure's order.", "The formation energy is relative to bcc Nb, bcc V and bcc Mo.", "Our list of phases has no other structure of this formula, so none was compared."], "caution": "Some of these results are doubtful; see the notes after them.", "values": {"formation_energy_eV_per_atom": -0.081, "energy_above_hull_meV_per_atom": 41, "cohesive_energy_eV_per_atom": 5.45, "band_gap_eV": 0.0, "states_at_fermi_level_per_eV_per_atom": 0.79, "unenhanced_sommerfeld_coefficient_mJ_per_K2_per_mol_of_atoms": 1.85, "density_g_per_cm3": 8.49, "volume_Å3_per_atom": 15.0, "magnetic_order": "ferromagnetic", "kind_of_order_is_decided_in_this_method": false, "net_moment_μB_per_formula_unit": 1.05, "dimensions_of_bonding": 3, "is_polar": false, "nearest_neighbours_Å": {"V–Mo": 2.62, "Nb–Mo": 2.67}, "neighbours": {"Nb": "6 Mo (5 at 2.67 to 2.76 and 1 at 3.13 Å), 6 V at 2.73 to 3.12 Å and 2 Nb at 3.14 Å", "V1": "6 Mo (4 at 2.68 and 2 at 2.71 Å), 4 V (2 at 2.75 and 2 at 3.10 Å) and 4 Nb at 3.09 Å", "V2": "7 Mo (2 at 2.62 and 5 at 3.08 to 3.22 Å), 4 V at 2.65 to 2.93 Å and 3 Nb (2 at 2.73 and 1 at 2.79 Å)", "V3": "8 Mo (6 at 2.65 to 2.69 and 2 at 3.13 Å), 5 V (2 at 2.65 to 2.73 and 3 at 3.06 to 3.10 Å) and 1 Nb at 3.12 Å", "Mo1": "8 V (4 at 2.62 and 4 at 3.13 Å), 4 Mo (2 at 2.70 and 2 at 2.71 Å) and 2 Nb at 3.13 Å", "Mo2": "7 V (4 at 2.66 to 2.71 and 3 at 3.13 to 3.22 Å), 3 Nb (2 at 2.67 and 1 at 2.76 Å) and 4 Mo (1 at 2.71, 1 at 3.07 and 2 at 3.10 Å)", "Mo3": "7 V (5 at 2.65 to 2.69 and 2 at 3.08 Å), 5 Mo (1 at 2.70 and 4 at 3.07 to 3.16 Å) and 2 Nb at 2.70 and 2.72 Å"}, "lowest_mixture_of_other_formulas": [{"formula": "VMo", "space_group": "Pm-3m", "share_of_atoms": 0.583, "formation_energy_eV_per_atom": -0.13, "structure_is_from": "OQMD"}, {"formula": "Nb2V3Mo", "space_group": "R-3m", "share_of_atoms": 0.25, "formation_energy_eV_per_atom": -0.1, "structure_is_from": "Alexandria"}, {"formula": "NbMo", "space_group": "Pm-3m", "share_of_atoms": 0.167, "formation_energy_eV_per_atom": -0.13, "structure_is_from": "OQMD"}], "energy_above_that_mixture_meV_per_atom": 41}, "structure": {"cell": {"a": 13.206, "b": 4.337, "c": 7.667, "beta": 124.93}, "sites": [["Nb", "4i", 0.3344, 0, 0.6705], ["V", "2a", 0, 0, 0], ["V", "4i", 0.0766, 0, 0.4178], ["V", "4i", 0.1682, 0, 0.8392], ["Mo", "2d", 0, 0.5, 0.5], ["Mo", "4i", 0.2501, 0, 0.2474], ["Mo", "4i", 0.4163, 0, 0.0862]], "relaxed_in": "r²SCAN", "before_relaxation": {"source": "a calculated one from the Alexandria database", "space_group": "C2/m", "cell": {"a": 13.294, "b": 4.352, "c": 7.711, "beta": 124.88}, "sites": [["Nb", "4i", 0.3341, 0, 0.6695], ["V", "2a", 0, 0, 0], ["V", "4i", 0.0769, 0, 0.4176], ["V", "4i", 0.1675, 0, 0.8382], ["Mo", "2d", 0, 0.5, 0.5], ["Mo", "4i", 0.2499, 0, 0.2464], ["Mo", "4i", 0.416, 0, 0.0857]]}}, "notes_on_the_results": {"notes": ["The magnetic order is undecided, since the lowest states are too close to rank with confidence. DFT often gives a metal weak moments that the real one lacks, so this one's may not be real."]}, "run_times": {"relaxation_and_ground_state": ["The learned potential PET-OMat, first guess at the structure, which DFT may not use (12 atoms): 10 s on 4 vCPUs (AMD EPYC).", "r²SCAN single point, 2 runs (12 atoms): 13 s (192 k-points, light settings) and 18 s (60 k-points, spin-polarised) on 4 vCPUs (AMD EPYC).", "r²SCAN single point, 9 runs (spin-polarised): from 11 s (12 atoms, 192 k-points, light settings) to 86 s (24 atoms, 288 k-points) on 16 vCPUs, summing to 5.8 min.", "r²SCAN relaxation, 4 runs (spin-polarised): from 33 s (12 atoms, 225 k-points, 7 steps) to 2.9 min (24 atoms, 288 k-points, 6 steps) on 16 vCPUs, summing to 5.8 min.", "r²SCAN single point, 9 runs (spin-polarised, light settings): from 67 s to 3.1 min (both of those: 24 atoms, 120 k-points) on 16 vCPUs (AMD EPYC), summing to 18 min.", "r²SCAN single point with band energies (12 atoms, 576 k-points, bands at 314 k-points, spin-polarised): 46 s on 16 vCPUs (AMD EPYC).", "Together these used 8.1 vCPU-hours."]}}